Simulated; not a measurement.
{"title": "The residual resistivity of amorphous Ni45Al30C25", "composition, at.%": {"Ni": 45.0, "Al": 30.0, "C": 25.0}, "series": ["The residual resistivity of amorphous Ni–Al–C with Ni:Al about 3:2", "The residual resistivity of amorphous Ni–Al–C with about 25 at.% C"], "method": "The Kubo–Greenwood formula, summed by our own script on the levels and velocities of plane-wave PAW DFT in VASP 6.6.1, in r²SCAN, PBEsol and LDA, all on structures that PBEsol relaxed at 520 eV on 2×2×2 k-points. Each method has one self-consistent run on each cell, on 8 other inequivalent k-points, at 400 eV, with a Gaussian smearing of 0.1 eV and the PBE PAW datasets C, Al and Ni. These cells have no spin, since PBEsol, begun with parallel moments, had kept none over 0.15 μB by the end of its relaxation, though its iterations can lose weak ones. A periodic cell conducts perfectly by itself, so each one's conductivity, as a mean over directions, was summed with an added scattering rate η of 0.1 to 0.5 eV (a Lorentzian's half width), and fitted to 1/(ρ + aη) + cη. The result is the cells' mean ρ, and the extrapolation is our own. The atoms are at rest, so it leaves out phonons, as well as grain boundaries, surfaces, spin–orbit coupling and localisation beyond the cell.", "structures found by": "Three glasses of 140 atoms in a cube were quenched on the learned potential PET-MAD-XS, which has no spin, with every mass set to 40 u. Each random packing was held at 4200 K for 4 ps, cooled to 1260 K at a fixed volume, in 20 ps, and then further at zero pressure. The learned potential PET-MAD relaxed its atoms, and PBEsol then relaxed those and its volume. That is a far faster quench than any real one, and a deposited film may be less dense, differently ordered, partly crystalline or of several phases.", "our tests": "We haven't tested the size of the glass's cell, or the speed of its quench.", "lab check": "This method missed its lab check on glasses. r²SCAN (or PBEsol, for one with moments) was off by a factor of 1.5 on average, where our limit for passing is 1.35, against the measured resistivities of 14 amorphous alloys of transition metals with Si, Al or N. It was too low for 12 of them, and sevenfold too low for the richest in Si. It also put two of Ti with Si in the wrong order, among three pairs that differ only in composition. All were of two elements, only one had N, and none had Cu, Ru, Rh, Ir, B, C, O or two transition metals.", "doubts": ["Some of these results are doubtful; see the notes after them."], "results": {"r²SCAN": {"the residual resistivity, in µΩ·cm": 202, "the same from each cell alone, µΩ·cm": [203, 200, 203], "the same from η of 0.2 to 0.6 eV, µΩ·cm": 206, "states at the Fermi level, per eV and atom": 0.33}, "PBEsol": {"the residual resistivity, in µΩ·cm": 195, "the same from each cell alone, µΩ·cm": [193, 194, 197], "the same from η of 0.2 to 0.6 eV, µΩ·cm": 199, "states at the Fermi level, per eV and atom": 0.35}, "LDA": {"the residual resistivity, in µΩ·cm": 193, "the same from each cell alone, µΩ·cm": [191, 193, 196], "the same from η of 0.2 to 0.6 eV, µΩ·cm": 198, "states at the Fermi level, per eV and atom": 0.35}}, "the methods' range, as % of their mean": 5, "each element's rough share of the states at the Fermi level within the atoms' spheres, in r²SCAN, %": {"Ni": 84, "Al": 6, "C": 10}, "the relaxed cells, in PBEsol": {"density, g/cm³": 5.78, "shortest and typical distance from an atom of the first element to the nearest of the second, Å": {"C–C": [1.32, 1.4], "C–Al": [1.97, 2.16], "C–Ni": [1.81, 1.91], "Al–Al": [2.56, 2.74], "Al–Ni": [2.28, 2.38], "Ni–Ni": [2.33, 2.46]}}, "the first cell": {"vectors, Å": [[11.441, 0.0, 0.0], [0.0, 11.441, 0.0], [0.0, 0.0, 11.441]], "atoms, Å": [["C", 7.21, 1.16, 6.88], ["C", 5.13, 9.05, 2.74], ["C", 0.04, 9.64, 9.61], ["C", 1.06, 9.35, 4.71], ["C", 2.72, 3.71, 6.6], ["C", 9.87, 5.86, 1.52], ["C", 3.88, 3.32, 7.35], ["C", 8.82, 8.51, 10.03], ["C", 2.26, 7.25, 7.61], ["C", 4.44, 6.05, 5.19], ["C", 8.16, 8.17, 3.61], ["C", 5.02, 8.9, 8.52], ["C", 4.29, 0.57, 9.58], ["C", 8.41, 0.56, 3.17], ["C", 6.01, 0.57, 6.6], ["C", 5.74, 4.81, 10.87], ["C", 3.08, 6.11, 1.94], ["C", 2.71, 1.39, 4.72], ["C", 2.7, 2.56, 10.93], ["C", 10.97, 6.38, 0.86], ["C", 2.36, 7.3, 1.74], ["C", 6.33, 8.4, 8.52], ["C", 10.54, 1.96, 5.95], ["C", 0.31, 8.9, 3.62], ["C", 0.61, 5.09, 9.0], ["C", 7.16, 7.24, 3.95], ["C", 9.68, 0.04, 2.86], ["C", 8.32, 2.46, 0.94], ["C", 7.1, 11.1, 0.57], ["C", 5.18, 4.97, 4.92], ["C", 11.06, 3.22, 6.23], ["C", 6.25, 5.51, 9.73], ["C", 3.54, 0.25, 4.47], ["C", 3.83, 8.85, 3.18], ["C", 9.9, 6.79, 5.5], ["Al", 5.88, 7.29, 2.2], ["Al", 1.74, 11.41, 3.33], ["Al", 11.18, 3.17, 2.88], ["Al", 1.8, 11.07, 8.49], ["Al", 0.96, 11.06, 0.76], ["Al", 3.3, 1.42, 1.42], ["Al", 0.47, 6.55, 4.84], ["Al", 9.73, 1.5, 9.26], ["Al", 3.68, 10.19, 0.45], ["Al", 1.42, 6.86, 9.76], ["Al", 6.23, 6.98, 5.74], ["Al", 8.73, 6.77, 7.23], ["Al", 8.5, 8.88, 1.47], ["Al", 8.57, 3.59, 10.4], ["Al", 0.31, 8.26, 0.43], ["Al", 10.39, 10.55, 7.97], ["Al", 10.7, 10.74, 4.68], ["Al", 2.98, 7.23, 4.16], ["Al", 8.3, 10.09, 6.15], ["Al", 1.06, 2.05, 9.55], ["Al", 5.35, 8.34, 10.64], ["Al", 5.81, 2.14, 9.75], ["Al", 6.88, 4.37, 6.68], ["Al", 10.05, 5.84, 9.36], ["Al", 2.43, 1.57, 6.76], ["Al", 9.53, 3.66, 7.63], ["Al", 6.36, 9.37, 4.32], ["Al", 5.38, 1.31, 3.77], ["Al", 7.4, 5.91, 0.27], ["Al", 2.68, 4.04, 1.32], ["Al", 3.58, 9.63, 6.99], ["Al", 11.21, 4.31, 0.4], ["Al", 1.22, 3.99, 5.17], ["Al", 7.41, 11.38, 8.66], ["Al", 5.91, 1.37, 1.07], ["Al", 6.67, 4.73, 2.72], ["Al", 8.79, 3.66, 4.36], ["Al", 9.42, 0.03, 0.74], ["Al", 3.92, 5.81, 10.29], ["Al", 3.78, 3.28, 4.79], ["Al", 10.79, 8.41, 6.48], ["Al", 3.01, 5.31, 7.84], ["Ni", 4.14, 10.86, 2.75], ["Ni", 0.68, 1.41, 4.89], ["Ni", 9.72, 1.49, 4.31], ["Ni", 6.76, 3.55, 0.57], ["Ni", 10.09, 9.57, 10.98], ["Ni", 10.03, 8.01, 3.96], ["Ni", 3.06, 7.79, 0.01], ["Ni", 2.19, 9.18, 2.12], ["Ni", 1.76, 8.13, 6.02], ["Ni", 5.96, 9.61, 1.12], ["Ni", 1.55, 5.16, 3.18], ["Ni", 0.53, 6.36, 7.49], ["Ni", 1.13, 8.76, 8.24], ["Ni", 7.42, 0.57, 4.88], ["Ni", 8.23, 5.88, 4.96], ["Ni", 4.87, 5.54, 1.03], ["Ni", 11.38, 0.04, 10.11], ["Ni", 2.95, 9.79, 4.64], ["Ni", 2.67, 0.6, 10.61], ["Ni", 10.09, 2.19, 0.21], ["Ni", 4.78, 3.11, 2.3], ["Ni", 10.32, 8.18, 8.94], ["Ni", 9.43, 7.19, 11.27], ["Ni", 10.8, 9.8, 2.22], ["Ni", 7.61, 9.77, 10.71], ["Ni", 10.29, 5.4, 3.38], ["Ni", 8.32, 6.59, 2.38], ["Ni", 10.9, 3.7, 9.64], ["Ni", 7.79, 5.08, 8.69], ["Ni", 0.91, 3.7, 7.67], ["Ni", 5.43, 2.42, 6.89], ["Ni", 4.37, 3.48, 11.15], ["Ni", 1.4, 6.0, 0.64], ["Ni", 5.71, 11.28, 10.63], ["Ni", 5.68, 6.54, 8.22], ["Ni", 0.99, 10.53, 6.22], ["Ni", 0.56, 7.35, 2.58], ["Ni", 3.93, 7.18, 6.58], ["Ni", 7.78, 1.25, 10.83], ["Ni", 4.42, 0.39, 7.72], ["Ni", 1.73, 9.57, 10.48], ["Ni", 6.07, 9.08, 6.74], ["Ni", 3.51, 7.77, 8.95], ["Ni", 11.27, 0.91, 2.37], ["Ni", 5.12, 4.2, 8.57], ["Ni", 0.12, 1.14, 7.47], ["Ni", 3.5, 2.31, 9.07], ["Ni", 10.42, 5.0, 5.87], ["Ni", 6.86, 11.23, 2.54], ["Ni", 4.99, 10.99, 5.45], ["Ni", 3.93, 10.18, 9.42], ["Ni", 4.19, 5.35, 3.29], ["Ni", 1.97, 4.28, 10.14], ["Ni", 7.62, 2.47, 8.3], ["Ni", 8.1, 9.08, 8.29], ["Ni", 1.13, 2.16, 0.62], ["Ni", 2.09, 2.59, 3.21], ["Ni", 9.1, 1.02, 6.85], ["Ni", 7.56, 2.28, 2.74], ["Ni", 7.4, 7.27, 9.73], ["Ni", 8.97, 4.13, 1.64], ["Ni", 6.19, 3.47, 4.61], ["Ni", 8.61, 9.96, 3.72]]}, "notes_on_the_results": {"doubts": ["Up to 26 of a cell's light atoms ended within 1.6 Å of another, and so are bonded to each other.", "A relaxation stopped early, with forces of up to 0.20 eV/Å and pressures of up to 0.4 GPa."]}, "run_times": ["melting and quenching, on the learned potential PET-MAD-XS, 3 runs (140 atoms): 1,703 to 1,735 s each on 4 vCPUs (AMD EPYC).", "relaxations with the learned potential PET-MAD, and not DFT, 3 runs (140 atoms): 45 to 77 s each on 4 vCPUs (AMD EPYC).", "PBEsol test for moments, in VASP, 3 runs (140 atoms): 369 to 604 s each on 32 vCPUs (AMD EPYC, Intel Xeon).", "PBEsol relaxation, in VASP, 12 runs (140 atoms): 1,293 to 2,458 s each on 32 vCPUs (AMD EPYC, Intel Xeon).", "r²SCAN single point with optical matrix elements, in VASP, 3 runs (140 atoms): 589 to 1,328 s each on 32 vCPUs (AMD EPYC).", "PBEsol single point with optical matrix elements, in VASP, 3 runs (140 atoms): 446 to 584 s each on 32 vCPUs (AMD EPYC).", "LDA single point with optical matrix elements, in VASP, 3 runs (140 atoms): 534 to 726 s each on 32 vCPUs (AMD EPYC, Intel Xeon)."]}